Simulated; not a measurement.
{"conductor": "TiAl (L10)", "space_group": "P4/mmm (123)", "shape": "a free-standing (111) film", "atoms_in_the_bare_cut's_repeat": "Al4Ti4", "nominal_thickness_nm_at_r²SCAN's_lattice": 0.92, "series": ["The (111) films of TiAl (L10)"], "about": "The ballistic conductance counts the channels that are open along the current, with the atoms at rest. It's the most that this perfect periodic structure could pass, with ideal contacts, and isn't a resistivity: a real line conducts far less once it's longer than a mean free path, and roughness can scatter its surface's states most.", "method": "Plane-wave PAW DFT in VASP, in r²SCAN, PBEsol and RPBE, at 450 eV, with the datasets Al and Ti_pv, about 15 Å of vacuum and no dipole correction. The structure is r²SCAN's, and in PBEsol and RPBE it's scaled evenly to that method's own bulk volume, without being relaxed again. The self-consistent run, which gives the work function, has a Gaussian smearing of 0.06 eV, and k-points that span 60 Å or more. In its fixed potential we took the bands and their slopes at 1368 k-points in r²SCAN, on a mesh that is 3 times as fine near the Fermi level. Our own script then continued each level linearly across its cell of that mesh, found the chemical potential at 300 K, and averaged the number of open channels over the electrons' energies. The bulk's values are calculated likewise, along the same direction. The nominal thickness is that of a layer that holds the conductor's atoms at the bulk's mean volume for an atom. The excess energy is at 0 K, over as much of the bulk crystal as its atoms make. 1 fΩ m² is 10⁻¹⁵ Ω m², and one quantum is 77.5 µS.", "structure_found_by": "It's a flat cut through the crystal. It keeps r²SCAN's bulk lattice along its plane, in the shortest repeat. PBEsol relaxed all its atoms, both as cut and from a shaken start with no symmetry. The shaken one ended no lower, to within 5 meV, so r²SCAN then relaxed the other. Longer repeats and other packings weren't searched, so it needn't be the lowest form, and a real film might reconstruct or break up. r²SCAN's relaxation has 0.1 eV of smearing, and k-points that span 40 Å or more. With those it also tried a start with parallel moments and one with mixed signs. The cell is 0.262 eV lower with moments, so it was relaxed again with them, and the other methods start from those. Each method's final run also started from larger moments, whose state is taken, with no further relaxation, if it's over 3 meV lower. Another magnetic order may be lower still.", "tests": "Our sums gave free electrons' exact conductance within 1% in one, two and three dimensions, but they can miscount at a node or a small gap, usually upwards, unless the mesh there is very fine. Several metals' bulk conductances are within about 1% of those that a second code, our DFT code, gave by another method, and CoSi's and CuAl2's within 3%. A finer mesh moved most tested bulks' by at most about 1%. In seven films, of Cu, Ru, Mo, NiAl, MoP, CoSi and NbAs, a cutoff of 600 eV, 5 Å more vacuum, denser k-points or a finer mesh for the bands moved r²SCAN's conductance by at most 1.1%, its excess energy by 0.4% and its work function by 0.03 eV (0.7%). ", "lab_check": "The conductance hasn't been checked against measurements. The work functions missed our check, on 24 clean faces of ten elements, in films of 1.5 nm or more, against Derry, Kern and Worth's recommended values (as arXiv:1902.07811 quotes them). On average r²SCAN's were 0.28 eV (5.9%) off, PBEsol's 0.20 eV (4.2%) and RPBE's 0.41 eV (8.7%), mostly too low, where our mark was 5%. Their changes between faces were 38 to 43% off, against a mark of 35%, though about 89% had the right sign.", "doubts": ["Its planes and directions are indexed in the four-atom, face-centred cell.", "Some of these results are doubtful; see the notes after them."], "results": {"r²SCAN": {"ballistic_conductance_along": {"[1-10]": {"in_quanta_of_2e2_over_h_per_nm_of_width": 5.27, "per_area_of_the_cross_section_per_fOhm_m2": 0.441, "the_bulk's_per_fOhm_m2": 0.841, "over_the_bulk's": 0.525, "quanta_with_the_chemical_potential_shifted_by_eV": {"-0.2": 6.28, "-0.1": 6.23, "+0.1": 5.09, "+0.2": 5.56}, "percent_in_the_up_spin": 44, "conductivity_over_the_bulk's_if_all_states_had_one_lifetime": 0.38}, "[11-2]": {"in_quanta_of_2e2_over_h_per_nm_of_width": 6.36, "per_area_of_the_cross_section_per_fOhm_m2": 0.533, "the_bulk's_per_fOhm_m2": 0.796, "over_the_bulk's": 0.669, "quanta_with_the_chemical_potential_shifted_by_eV": {"-0.2": 5.86, "-0.1": 6.24, "+0.1": 6.48, "+0.2": 6.03}, "percent_in_the_up_spin": 55, "conductivity_over_the_bulk's_if_all_states_had_one_lifetime": 0.578}}, "density_of_states_at_the_chemical_potential_per_eV_and_atom_of_the_conductor": 0.611, "the_bulk's_density_of_states": 0.778, "work_function_eV": 4.33, "excess_energy_eV_per_atom": 0.371, "excess_energy_per_nominal_surface_J_m2": 1.71, "moments_in_the_atoms'_spheres_muB": {"least": -0.02, "most": 1.15, "sum": 2.96}}, "PBEsol": {"lengths_scaled_by": 0.9942, "ballistic_conductance_along": {"[1-10]": {"in_quanta_of_2e2_over_h_per_nm_of_width": 8.05, "per_area_of_the_cross_section_per_fOhm_m2": 0.679, "the_bulk's_per_fOhm_m2": 0.887, "over_the_bulk's": 0.765, "quanta_with_the_chemical_potential_shifted_by_eV": {"-0.2": 8.76, "-0.1": 8.62, "+0.1": 6.99, "+0.2": 6.92}, "percent_in_the_up_spin": 42, "conductivity_over_the_bulk's_if_all_states_had_one_lifetime": 0.478}, "[11-2]": {"in_quanta_of_2e2_over_h_per_nm_of_width": 6.51, "per_area_of_the_cross_section_per_fOhm_m2": 0.549, "the_bulk's_per_fOhm_m2": 0.84, "over_the_bulk's": 0.653, "quanta_with_the_chemical_potential_shifted_by_eV": {"-0.2": 6.92, "-0.1": 6.86, "+0.1": 6.12, "+0.2": 6.51}, "percent_in_the_up_spin": 51, "conductivity_over_the_bulk's_if_all_states_had_one_lifetime": 0.381}}, "density_of_states_at_the_chemical_potential_per_eV_and_atom_of_the_conductor": 1.11, "the_bulk's_density_of_states": 0.891, "work_function_eV": 4.37, "excess_energy_eV_per_atom": 0.408, "excess_energy_per_nominal_surface_J_m2": 1.91, "moments_in_the_atoms'_spheres_muB": {"least": -0.01, "most": 0.39, "sum": 0.78}}, "RPBE": {"lengths_scaled_by": 1.0112, "ballistic_conductance_along": {"[1-10]": {"in_quanta_of_2e2_over_h_per_nm_of_width": 6.33, "per_area_of_the_cross_section_per_fOhm_m2": 0.524, "the_bulk's_per_fOhm_m2": 0.842, "over_the_bulk's": 0.622, "quanta_with_the_chemical_potential_shifted_by_eV": {"-0.2": 6.47, "-0.1": 5.84, "+0.1": 7.32, "+0.2": 6.67}, "percent_in_the_up_spin": 44, "conductivity_over_the_bulk's_if_all_states_had_one_lifetime": 0.402}, "[11-2]": {"in_quanta_of_2e2_over_h_per_nm_of_width": 5.7, "per_area_of_the_cross_section_per_fOhm_m2": 0.473, "the_bulk's_per_fOhm_m2": 0.798, "over_the_bulk's": 0.592, "quanta_with_the_chemical_potential_shifted_by_eV": {"-0.2": 5.97, "-0.1": 5.88, "+0.1": 6.3, "+0.2": 6.41}, "percent_in_the_up_spin": 57, "conductivity_over_the_bulk's_if_all_states_had_one_lifetime": 0.427}}, "density_of_states_at_the_chemical_potential_per_eV_and_atom_of_the_conductor": 0.917, "the_bulk's_density_of_states": 0.905, "work_function_eV": 4.17, "excess_energy_eV_per_atom": 0.347, "excess_energy_per_nominal_surface_J_m2": 1.57, "moments_in_the_atoms'_spheres_muB": {"least": -0.01, "most": 0.97, "sum": 2.36}}}, "agreement_on_the_conductance_per_area": {"[1-10]": {"range_across_methods_as_percent_of_their_mean": 43, "it_is": "below the bulk's in every method"}, "[11-2]": {"range_across_methods_as_percent_of_their_mean": 15, "it_is": "below the bulk's in every method"}}, "inside_the_film": {"about": "In r²SCAN. The shares of the conductance along [1-10] weigh each state by its projections on the atoms' spheres, which favour d orbitals.", "layers": 4, "spacings_of_the_top_layers_in_the_bulk_and_here_A": [[2.312, 2.305], [2.312, 2.321], [2.312, 2.305]], "percent_of_the_conductance_by_layer_from_the_top": [["AlTi", 23.8], ["AlTi", 26.2], ["AlTi", 26.2], ["AlTi", 23.7]]}, "structure_in_r²SCAN": {"repeat_A": [[2.8119, 0.0, 0.0], [0.0, 4.9412, 0.0]], "currents'_directions": {"[1-10]": [1.0, 0.0, 0.0], "[11-2]": [0.0, 1.0, 0.0]}, "atoms_A": [["Al", 2.812, 1.835, 7.413], ["Ti", 1.406, -0.659, 7.555], ["Al", 2.812, 3.325, 9.785], ["Ti", 1.406, 0.839, 9.794], ["Al", 2.812, 0.016, 12.115], ["Ti", 1.406, 2.502, 12.106], ["Al", 2.812, 1.506, 14.487], ["Ti", 1.406, -0.941, 14.345]], "their_moments_muB": [-0.01, 1.16, -0.02, 0.34, -0.02, 0.34, -0.01, 1.16]}, "notes_on_the_results": {"doubts": ["It has moments in r²SCAN, unlike the bulk in these runs. r²SCAN tends to overestimate a metal's moments, so they may be too large or spurious.", "The methods differ by over half on the largest moment, which is part of their spread."]}, "run_times": ["r²SCAN relaxation of a bulk crystal, in VASP (2 atoms): 24 s on 16 vCPUs (AMD EPYC).", "r²SCAN bands of a bulk crystal, in VASP (2 atoms): 629 s on 16 vCPUs (Intel Xeon).", "PBEsol relaxation of a bulk crystal, in VASP, 2 runs (2 atoms): 21 to 22 s each on 16 vCPUs (AMD EPYC).", "PBEsol bands of a bulk crystal, in VASP (2 atoms): 284 s on 16 vCPUs (AMD EPYC).", "RPBE relaxation of a bulk crystal, in VASP, 2 runs (2 atoms): 9 to 23 s each on 16 vCPUs (AMD EPYC).", "RPBE bands of a bulk crystal, in VASP (2 atoms): 62 s on 16 vCPUs (AMD EPYC).", "PBEsol relaxation of a film, in VASP, 2 runs (8 atoms): 124 to 305 s each on 16 vCPUs (AMD EPYC).", "r²SCAN relaxation of a film, in VASP, 2 runs (8 atoms): 479 to 1,032 s each on 16 vCPUs (AMD EPYC).", "r²SCAN single point of a film, in VASP, 3 runs (8 atoms): 365 to 937 s each on 16 vCPUs (AMD EPYC, Intel Xeon).", "r²SCAN bands of a film, in VASP (8 atoms): 9,987 s on 16 vCPUs (AMD EPYC).", "r²SCAN single point of a bulk crystal, in VASP (2 atoms): 210 s on 16 vCPUs (AMD EPYC).", "PBEsol bands of a film, in VASP (8 atoms): 3,743 s on 16 vCPUs (AMD EPYC).", "PBEsol single point of a film, in VASP (8 atoms): 263 s on 16 vCPUs (AMD EPYC).", "PBEsol single point of a bulk crystal, in VASP (2 atoms): 55 s on 16 vCPUs (AMD EPYC).", "RPBE bands of a film, in VASP (8 atoms): 2,955 s on 16 vCPUs (AMD EPYC).", "RPBE single point of a film, in VASP (8 atoms): 241 s on 16 vCPUs (AMD EPYC).", "RPBE single point of a bulk crystal, in VASP (2 atoms): 95 s on 16 vCPUs (Intel Xeon)."]}